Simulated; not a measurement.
{"formula": "Tl2Pb2USe6", "space_group": "C2/m", "property": "Bader charges", "method": {"name": "r²SCAN+rVV10, with Bader's analysis of the density", "program": "our DFT code", "known_error": "In our tests on over 100 crystals, our DFT code's and VASP's mean charges of an element differed by 0.01 e in the median, and by about 0.3 e at most, in perchlorates, where our DFT code's match a calculation with all the electrons."}, "notes": ["A Bader charge is not an oxidation state: in a salt it's usually smaller, and in an alloy it also counts how the atoms share the space.", "Our own script averages the atoms' charges, and gives any maximum of the density on a bond between two like atoms of a non-metal or metalloid to those atoms.", "The values leave out spin–orbit coupling.", "The remaining notes are on the crystal's structure and ground state.", "Without spin–orbit coupling, the gap in r²SCAN+rVV10 of a compound of Pb, Bi or Po can be far wider than the real one, as it is in PbTe and Bi₂Te₃.", "With spin–orbit coupling a gap in r²SCAN+rVV10 is usually too narrow, so it needn't be nearer the real one than the gap without."], "structure": {"cell": {"a": 7.428, "b": 12.755, "c": 7.798, "beta": 109.62}, "sites": [["Tl", "4g", 0, 0.1735, 0], ["Pb", "4h", 0, 0.3299, 0.5], ["U", "2c", 0, 0, 0.5], ["Se", "4i", 0.2189, 0, 0.2845], ["Se", "8j", 0.2253, 0.1486, 0.7133]], "relaxed_in": "r²SCAN+rVV10", "starting_structure": "a calculated one from the Alexandria database"}, "values": {"mean_charges_e": {"Tl": 0.58, "Pb": 0.96, "U": 1.95, "Se": -0.84}, "mean_basin_volumes_Å3": {"Tl": 31.5, "Pb": 25.8, "U": 19.0, "Se": 34.6}}, "ground_state": {"method": "r²SCAN+rVV10", "program": "our DFT code", "energy_above_hull_meV_per_atom": 60, "magnetic_order": "none"}, "run_times": {"this_property": ["Our DFT code, r²SCAN+rVV10 single point with Bader charges (11 atoms, 5×5×5 k-mesh): 35 s on 16 vCPUs (Intel Xeon)."]}}